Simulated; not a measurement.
{"formula": "Ca2Cu3AuGa4", "space_group": "P-4m2", "property": "optical response and colour of a metal", "method": {"name": "r²SCAN", "program": "dft", "known_error": "In our tests on 21 metals, its reflectance near 633 nm missed the measured one by 4 percentage points in the median, but by 19 to 28 in copper, TiN and AuAl₂, and in an earlier test by 38 in VN."}, "notes": ["The spectrum is that of independent particles, without local fields or spin–orbit coupling. The free electrons' damping isn't calculated, but taken as 0.1 eV. The transitions between bands are smeared by 0.1 eV, and their lifetimes, which would smooth peaks and dips, are left out.", "A reflectance is a flat surface's at normal incidence, and the colour is that of its mirror reflection in daylight. They and ε are means over polarisations. The film is free-standing and has that mean ε, and the sunlight is AM1.5G. The sphere is far smaller than the wavelength, and a value for a range is a mean over photon energy. The dip is the lowest clear local minimum from 390 to 750 nm, and its place is only rough.", "r²SCAN puts the filled d bands of Cu too high, so any transitions from them begin too low, in a true metal by some tenths of an eV.", "The lowest plasmon is taken as the first energy at which ε₁ rises through zero with an ε₂ under 2, or under 5 if that zero is sharp. The strongest peak of energy loss can lie far higher. Over 8 eV ε₁ often grazes zero, so the plasmon can be many eV wide, and another zero could have counted. Its energy hasn't been tested against measurement."], "structure": {"cell": {"a": 4.185, "c": 10.31}, "sites": [["Ca", "2g", 0, 0.5, 0.2538], ["Cu", "1a", 0, 0, 0], ["Cu", "2g", 0, 0.5, 0.6284], ["Au", "1b", 0.5, 0.5, 0], ["Ga", "1c", 0.5, 0.5, 0.5], ["Ga", "1d", 0, 0, 0.5], ["Ga", "2g", 0, 0.5, 0.8616]], "relaxed_in": "r²SCAN", "starting_structure": "a calculated one from the Alexandria database"}, "values": {"unscreened_plasma_energy_of_free_electrons_eV": 5.91, "least_unscreened_plasma_energy_over_polarisations_eV": 4.44, "polarisation_of_plasmon_and_onset": "across c", "lowest_plasmon_eV": 12.43, "interband_onset_eV": null, "reflectance_percent": {"450 nm": 68, "550 nm": 74, "633 nm": 76, "650 nm": 76}, "permittivity_at_633_nm": {"ε1": -18, "ε2": 15}, "dip_in_reflectance": {"wavelength_nm": 720, "reflectance_percent": 71}, "interband_ε2": {"0.5 eV": 95, "0.75 eV": 49, "1 eV": 29, "1.25 eV": 20, "1.5 eV": 19, "2 eV": 13, "3 eV": 4.2, "5 eV": 6.5}, "plasmonic_quality_−ε1/ε2_at_633_nm": 1.2, "colour_CIELAB": {"L*": 89, "a*": -1, "b*": 5, "C*": 5}, "sunlight_absorbed_by_an_opaque_piece_percent": 25, "daylight_through_a_10_nm_film_percent": 32, "width_of_hyperbolic_range_eV": 0.0, "absorption_of_a_small_sphere_in_water_um2_per_um3": {"400 to 700 nm": 28, "700 to 1350 nm": 3.7}, "mean_interband_ε2_from_800_to_2500_nm": 37}, "ground_state": {"method": "r²SCAN", "program": "dft", "energy_above_hull_meV_per_atom": 55, "magnetic_order": "none"}, "notes_on_the_results": {"notes": ["The free electrons' plasma energy is 5.91 eV (6.5 across c and 4.4 along c). The plasmon is given for light polarised across c, where the crystal conducts best. With the transitions between bands, the lowest plasmon lies at 12.43 eV, where that polarisation's ε₁ rises through zero and ε₂, with the free electrons' part, is 0.81. By axis, the lowest plasmons are: none under 8 eV across c and 3.25 eV along c.", "Up to 8 eV, the mean ε₂ of the transitions between bands has a local peak of 7.7 at 4.1 eV. For light polarised across c, the ε₂ of the transitions between bands is already over 1 at 0.3 eV, the lowest energy that is looked at, so no onset is given. A clear window, in which it stays under 1 just above the plasmon, is looked for only where the plasmon lies under 5 eV.", "Between 0.5 and 5 eV, a small sphere of it in water absorbs with its most prominent peak at 3.04 eV, where its cross-section for each volume is 72 μm² per μm³ and ε is −2.3 + 3.1i for the polarisation that absorbs most. The sphere's plasmon needs ε₁ near −3.5 and a small ε₂.", "From 3.25 eV to 4.16 eV, ε₁ is negative for one polarisation and positive for another. But to count as hyperbolic it has to be larger in size than ε₂ in both, and no such range is 0.05 eV wide. Within that stretch it comes nearest at 3.48 eV, where ε is −1.9 + 4.5i across c and 2.0 + 4.8i along c."]}, "run_times": {"this_property": ["r²SCAN single point with independent-particle optics (10 atoms, 384 k-points, 192-point k-mesh for the optics, 142 bands, k·p interpolation between the k-points): 1.7 min on 4 vCPUs (AMD EPYC)."]}}